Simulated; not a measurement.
{"material": "amorphous Ge₂₀Se₄₂Te₃₈", "nominal_atomic_percent": {"Ge": 20.0, "Se": 42.0, "Te": 38.0}, "how_its_cells_were_made": "A learned potential (a NEP) cooled 6 melts of about 100 atoms (starting temperature 1200 K) at 0.7 K/ps, under 0.3 GPa, and another, PET-MAD, annealed them. VASP, in r²SCAN+rVV10 without spin, then relaxed each glass's atoms and volume at 0 K. The melts were cooled under a load, which was chosen to bring six trial glasses near their measured densities. So fast a quench leaves more disorder than a real glass has, and the composition may really crystallise or unmix.", "cell": "Number 1 of 6. One cell's values scatter about the glass's.", "atoms_in_the_cell": {"Ge": 20, "Se": 42, "Te": 38}, "structure": {"method": "A learned potential's quench, last relaxed in r²SCAN+rVV10 by our DFT code.", "cubic_cell_side_angstrom": 14.841, "positions_angstrom": {"Ge": [[11.19, 7.12, 3.0], [8.46, 2.89, 13.89], [1.46, 4.34, 12.4], [2.25, 7.55, 3.4], [12.63, 3.05, 8.24], [9.32, 14.2, 0.09], [13.83, 2.06, 14.03], [14.62, 13.9, 5.36], [12.78, 12.99, 13.96], [2.7, 4.78, 1.03], [1.72, 11.91, 3.25], [10.3, 11.29, 8.66], [11.67, 13.23, 6.0], [8.02, 5.25, 2.1], [8.26, 8.47, 4.16], [12.94, 4.25, 11.38], [5.47, 3.33, 0.91], [6.72, 10.46, 6.93], [4.55, 6.09, 11.02], [3.3, 9.05, 10.65]], "Se": [[11.36, 10.93, 6.56], [1.66, 5.26, 3.1], [12.47, 3.97, 13.68], [9.46, 14.16, 5.81], [4.86, 5.62, 0.48], [6.73, 7.13, 2.87], [0.07, 12.04, 14.63], [2.83, 8.73, 1.43], [12.72, 0.25, 12.91], [14.67, 2.86, 6.85], [1.1, 5.62, 14.37], [6.87, 3.29, 2.81], [3.26, 2.48, 1.19], [10.85, 1.85, 7.47], [11.01, 5.27, 10.53], [14.32, 1.89, 1.47], [12.79, 13.39, 3.93], [3.66, 3.96, 11.59], [7.3, 10.63, 4.6], [9.98, 1.62, 0.43], [0.05, 5.56, 10.91], [8.46, 5.2, 14.57], [4.81, 10.78, 10.01], [12.1, 5.41, 8.13], [8.89, 13.33, 12.77], [9.98, 9.09, 2.58], [0.27, 8.51, 4.31], [12.91, 6.67, 1.45], [13.48, 14.07, 7.42], [4.39, 11.2, 13.81], [11.09, 12.68, 0.76], [3.3, 7.14, 9.21], [10.4, 9.1, 9.62], [13.2, 2.16, 10.32], [6.77, 8.19, 7.54], [5.57, 5.09, 7.66], [9.95, 5.11, 3.47], [1.0, 2.05, 12.75], [1.19, 9.92, 11.27], [6.25, 2.01, 13.97], [11.93, 7.54, 5.22], [1.23, 12.02, 5.56]], "Te": [[13.27, 5.31, 5.63], [1.33, 13.77, 10.42], [5.19, 13.53, 4.85], [1.25, 1.01, 4.42], [7.91, 12.21, 8.49], [11.4, 13.19, 10.07], [7.04, 5.84, 10.77], [13.01, 8.78, 14.82], [3.92, 10.51, 2.87], [11.62, 7.6, 12.74], [9.06, 7.6, 6.53], [12.86, 11.57, 11.76], [3.92, 14.45, 11.24], [4.01, 7.88, 12.87], [5.31, 14.19, 2.17], [0.78, 7.31, 6.59], [9.73, 9.54, 12.11], [7.67, 0.26, 11.37], [4.01, 13.74, 13.87], [0.49, 10.86, 9.01], [3.97, 5.05, 5.66], [7.73, 3.93, 6.96], [9.24, 2.5, 11.41], [13.92, 8.49, 8.34], [7.04, 8.48, 12.51], [6.67, 10.43, 14.64], [6.83, 1.43, 7.67], [9.72, 0.81, 3.76], [2.46, 0.23, 8.18], [2.0, 14.32, 2.23], [4.24, 11.16, 7.55], [4.72, 1.21, 5.91], [12.41, 3.47, 2.25], [1.77, 2.84, 8.58], [8.08, 13.47, 2.3], [11.93, 2.38, 4.92], [4.13, 7.83, 5.16], [14.47, 10.89, 2.03]]}}, "density": {"method": "The volume that VASP's r²SCAN+rVV10 gave after the learned potential's quench.", "known_error": "It was about 4% under the measured density in 32 chalcogenide glasses and films.", "g_per_cm3": 4.89}, "thermal_conductivity": {"method": "Calculated by the harmonic theory of Allen and Feldman, in r²SCAN+rVV10 without spin, by our plane-wave PAW DFT code. That relaxed the cell's atoms again at its volume, to 0.003 eV/Å, and found its force constants by perturbation theory, at 300 eV and Γ. They were interpolated to 4×4×4 wavevectors, with the long-ranged forces of the Born charges. A mode's diffusivity sums its couplings to the others by the heat flux, and we gave that sum's delta function a Gaussian's standard deviation of 0.32 meV, which is four spacings of the lower half of the modes. The modes have Bose–Einstein statistics, and the structure is frozen at every temperature. Anharmonicity, the long free paths of sound waves, any electrons' heat and a film's interfaces are left out.", "known_error": "It usually reads low, and it failed its check on changes. For about 35 chalcogenide glasses and films at room temperature, it gave a median of about 0.75 of the measured value, and 0.6 to 1.15 for eight in ten. Most bulk selenides read about 0.7, as did Ge₂Sb₂Te₅, the best-measured film, while one laboratory's films and two Te-rich glasses mostly read high. It followed the changes among bulk Ge–Ga–Se glasses, but among like tellurides it did worse than assuming none. Other temperatures are unchecked, and many such glasses soften or crystallise below 600 K.", "at_300_k_w_per_m_k": 0.132, "along_x_y_and_z_at_300_k_w_per_m_k": [0.131, 0.12, 0.145], "by_temperature_w_per_m_k": {"100 K": 0.122, "150 K": 0.128, "200 K": 0.13, "250 K": 0.131, "300 K": 0.132, "400 K": 0.132, "500 K": 0.133, "600 K": 0.133}}, "dielectric_response": {"method": "Perturbation theory in r²SCAN+rVV10 by our DFT code, on one shifted k-point, with the ions' part from the harmonic modes at Γ. One soft mode can dominate that part in a cell.", "known_error": "These weren't checked against measurements, and defect levels in a quenched cell's gap can inflate them. In 99 chalcogenide cells the electronic constant was a median 6% above that of a method in VASP, and the static one 9%. In this cell, the program warned that the k-points may be too few for this response.", "electronic_dielectric_constant": 11.3, "static_dielectric_constant": 21.2, "mean_born_charges_e": {"Ge": 2.45, "Se": -1.24, "Te": 0.08}}, "run_times": ["r²SCAN+rVV10 relaxation, perturbation theory with a field and Allen–Feldman sums in our DFT code (100 atoms): 3,301 s on 16 vCPUs (AMD EPYC)."]}